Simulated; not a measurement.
{"formula": "Y2NiAlO6", "space_group": "P2_1/c", "property": "refractive index and optical absorption", "method": {"name": "r²SCAN+U by independent particles, moved to HSE06's gap, without excitons, local fields, phonons or spin–orbit coupling", "program": "dft", "known_error": "We have no test on magnets, and in our tests on 54 other crystals with direct gaps over 1.2 eV, it missed the refractive index measured below the gap by 3% on average."}, "notes": ["The onsets share the error of HSE06's gap. In our tests on 44 magnetic insulators of 3d metals, HSE06 missed the measured gap, mostly an edge of absorption, by 0.7 eV on average, and was usually too wide.", "Coordinates of k are in the reciprocal axes of the conventional cell.", "The remaining notes are on the crystal's structure and ground state.", "In our tests on oxides, the gap in r²SCAN with a U missed measured ones by 0.5 eV on average, and was about as often too wide as too narrow.", "r²SCAN+U can choose the wrong magnetic order, or give one to a crystal that really has none."], "caution": "Some of these results are doubtful; see the notes after them.", "values": {"refractive_index_at_long_wavelengths": 2.18, "electronic_permittivity": 4.77, "refractive_index_at_589_nm": 2.35, "refractive_index_at_589_nm_by_polarisation": {"along b": 2.24, "at 21° from a": 2.33, "at 56° from c": 2.47}, "birefringence_at_long_wavelengths": 0.171, "birefringence_at_589_nm": 0.231, "abbe_number": null, "onset_of_direct_absorption_at_1_per_μm_eV": 2.45, "onset_above_band_gap_eV": 0.13, "onset_of_direct_absorption_at_10_per_μm_eV": 3.05, "direct_absorption_at_589_nm_per_μm": 0, "efficiency_of_an_ideal_solar_cell_0.5_μm_thick_by_direct_absorption_percent": 11.7}, "structure": {"cell": {"a": 5.183, "b": 5.545, "c": 8.946, "beta": 125.41}, "sites": [["Y", "4e", 0.2316, 0.0727, 0.7492], ["Ni", "2a", 0, 0, 0], ["Al", "2d", 0.5, 0, 0.5], ["O", "4e", 0.1615, 0.1825, 0.452], ["O", "4e", 0.2569, 0.6974, 0.4528], ["O", "4e", 0.3445, 0.0248, 0.2491]], "relaxed_in": "r²SCAN+U (U = 2.4 eV on Ni)", "starting_structure": "a calculated one from the Alexandria database"}, "ground_state": {"method": "r²SCAN+U", "program": "dft", "energy_above_hull_meV_per_atom": 32, "magnetic_order": "ferromagnetic", "kind_of_order_is_decided_in_this_method": false}, "notes_on_the_results": {"notes": ["Every transition is moved up by 1.50 eV, which makes the least direct gap 2.34 eV, as in HSE06. The band gap in HSE06 is 2.32 eV, and without phonons nothing is absorbed between the two.", "The transition across r²SCAN+U's least direct gap, at the zone-boundary point k = (0.5, 0, −1), is forbidden or nearly so: its Kane energy 2|p|²/m is under 0.01 eV. No transition at that point up to 3.0 eV higher has a mean Kane energy of 1 eV.", "Some polarisation reaches 1 per μm at 2.43 eV, and at 2.52 eV all of them do, a spread of 0.09 eV. The first polarisation lies along b and the last along a, 90° apart.", "Up to 9 eV, the mean ε₂, smoothed by 0.1 eV, has 5 peaks, of which the lowest in energy and the most prominent are 0.92 at 2.6 eV, 4.3 at 3.2 eV, 2.0 at 4.8 eV and 2.9 at 5.4 eV.", "The mean index rises by 0.2713 from 656 to 486 nm, for an Abbe number of 5.0, which doesn't count, since the crystal absorbs at or near those wavelengths.", "Sunlight (AM1.5G) offers 8.6 mA/cm² above the band gap of 2.32 eV, of which a film 500 nm thick on a mirror, with no reflection at its front, absorbs 6.3. With only the radiative loss of a perfect absorber with that gap, a film's efficiency would be 11.7%. That is as uncertain as the absorption near the edge.", "The shift exceeds the gap that it corrects, so the strength of the absorption near the edge is uncertain. Where that absorption is strong, the index is uncertain too, even at long wavelengths. In a magnet one shift for all transitions is crude, and those within an ion's own shell, which colour many such crystals, are missing.", "The remaining notes are on the crystal's structure and ground state.", "The magnetic order is undecided, since the lowest states are too close to rank with confidence.", "The gap depends on the order: in r²SCAN+U and on the same k-points, another state, with opposed spins and no net moment, has a gap that is 0.19 eV wider."]}, "run_times": {"this_property": ["HSE06 single point with band energies (20 atoms, 36 k-points, bands at 9 k-points, spin-polarised): 45 s on 16 vCPUs (AMD EPYC).", "r²SCAN+U single point with independent-particle optics (20 atoms, 192 k-points, 96-point k-mesh for the optics, 161 bands, k·p interpolation between the k-points, spin-polarised): 65 s on 16 vCPUs (AMD EPYC).", "r²SCAN+U single point with independent-particle optics (20 atoms, 192 k-points, 1 k-point for the optics, 55 empty bands, spin-polarised): 62 s on 16 vCPUs (AMD EPYC).", "Together these used 46 vCPU-minutes."]}}